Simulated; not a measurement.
{"property": "adsorption energy", "adsorbate": "MgCp2", "adsorbate_name": "bis(cyclopentadienyl)magnesium", "adsorbate_formula": "C10H10Mg", "surface": "Ru(0001), with a full layer of H in fcc hollows", "series": ["Adsorption of the compounds MCp2 on Ru(0001), with a full layer of H in fcc hollows, changing the central atom M", "Adsorption of MgCp2 on Ru(0001), changing how the surface is ended"], "definition": "The energy of the slab with one adsorbate, less those of the relaxed clean slab and the free adsorbate, so that a negative one means binding. It has no zero-point, thermal or spin–orbit term.", "method": "Plane-wave PAW DFT, with a dipole correction and Gaussian smearing of 0.2 eV, extrapolated to none. r²SCAN+rVV10 relaxed the slabs at a cutoff of 570 eV with a shifted 2×2 mesh, and their energies are single points with a shifted 3×3 mesh. rev-vdW-DF2 and vdW-DF2 each relaxed the lowest structure and its references again, with no search of its own (so a looser form may be lower in it) and with the slab scaled to its own lattice, at 510 eV (570 for vdW-DF2). The free adsorbate is in a box, at Γ with 0.01 eV of smearing, relaxed from a conformer that the learned potential OrbMol chose. The DFT code's cutoffs are the middle of a smooth edge, and its single points have its search for lower electronic states. The slab's runs have no spin.", "slab": "The slab was cut from the bulk crystal, with 4 atomic layers. The lowest 2 are held at the bulk's places. Its cell has 64 Ru and 16 H, and one adsorbate on one side, which is 0.99 per nm².", "search": "The learned potential PET-MAD with D3 and another learned potential proposed poses from 240 starts and 48 further moves. DFT took a few steps in 14 trials, and went on to relax 4. The search was for the whole molecule, and didn't look for its reactions, whose products may lie much lower. A further search with PET-MAD, from 80 more starts, let the molecule's ligands slip on its metal, and DFT's trials include its best whole poses. Starts were put in contact, so a barrier may lie between the gas and a structure here.", "known_errors": "This sort of face wasn't checked against measurements. On others r²SCAN+rVV10 mostly bound small adsorbates too strongly, with mean errors of 23% for atoms, radicals and CO on bare metals, 31% for other molecules there and 41% on bare conducting compounds. Against the RPA on its own structures, on Cu, Ru, Mo and TiN, r²SCAN+rVV10 bound molecules more strongly by 0.42 eV on average (44%, in 38 cases), and atoms and radicals by 0.45 eV (12%, in 17). rev-vdW-DF2 did so by 21% and 13%. In 70 random cases, two searches that were at least as thorough as this one differed by over 0.05 eV in five (by up to 1.2 eV, or about 50%), and in a sixth only one of them found a minimum with the molecule whole. So a lower structure is missed in a few per cent or more. In 25 cases, 1.3 to 2 times the area moved the energy by 0.02 eV on average (1%), and 0.19 at most. On ten metallic faces two more held layers moved CO's and O's energies by 0.06 eV on average (2%), and by 0.13 at most.", "adsorption_energy_eV": {"r²SCAN+rVV10": -0.62, "rev-vdW-DF2": -0.51, "vdW-DF2": -0.47}, "agreement": "The 3 functionals agree on the sign. They span 0.15 eV, or 24% of r²SCAN+rVV10's value.", "log10_of_the_desorption_rate_per_s": {"about": "Only an estimate, which takes the binding energy for the barrier. Its prefactor of 1e16 per second is assumed, and could be off by two or three powers of ten. Each 0.1 eV of error in the energy is about another, and r²SCAN+rVV10 mostly binds too strongly, so the true rate is probably higher, and may lie outside the range. A reaction may come first.", "150 °C": {"r²SCAN+rVV10": 9, "range_over_the_functionals": [9, 10]}, "300 °C": {"r²SCAN+rVV10": 11, "range_over_the_functionals": [11, 12]}}, "in_r²SCAN+rVV10": {"geometry": {"about": "A bond here is a distance within 0.4 Å of the sum of two covalent radii, or 0.3 Å with H.", "binding": "No atom of it is within bonding distance of the surface, and it has no ordinary hydrogen bond.", "pair_that_comes_nearest_to_a_bond_ang": {"adsorbate C to surface Ru": 3.6}, "height_of_its_lowest_C_over_the_outermost_Ru_ang": 3.58, "largest_move_in_the_slab_but_for_H_ang": {"Ru": 0.0}, "shortest_distance_to_its_periodic_images_ang": 6.45}, "parts_of_the_energy_eV": {"straining_the_slab": 0.0, "straining_the_adsorbate": 0.0, "between_its_periodic_images_without_the_slab": 0.0, "joining_the_two_in_those_shapes": -0.62}, "rVV10's_term_within_the_whole_eV": -0.45, "bader_charges_e": {"net_on_the_adsorbate's_atoms": 0.06}, "dipole_of_the_free_adsorbate_debye": 0.0, "work_function_clean_and_covered_eV": [5.08, 4.66], "d_band_centre_of_the_clean_site_from_the_fermi_level_eV": {"Ru": -1.82}, "other_relaxed_structures": [{"binding": "No atom of it is within bonding distance of the surface, and it has no ordinary hydrogen bond.", "energy_from_the_same_zero_eV": -0.56}], "structure": {"about": "In Å, from the slab's nearest atom, with z along the outward normal.", "cell_ang": [[10.788, 0.0, 0.0], [-5.394, 9.343, 0.0], [0.0, 0.0, 28.0]], "adsorbate": ["Mg 1.56 -2.50 4.57", "C 2.36 -1.62 2.57", "C 0.95 -1.41 2.60", "C 0.33 -2.68 2.60", "C 1.34 -3.68 2.56", "C 2.60 -3.02 2.55", "H 3.11 -0.85 2.55", "H 0.45 -0.46 2.60", "H -0.74 -2.86 2.60", "H 1.18 -4.74 2.54", "H 3.56 -3.50 2.50", "C 0.52 -1.99 6.57", "C 0.76 -3.38 6.55", "C 2.16 -3.59 6.52", "C 2.79 -2.32 6.52", "C 1.78 -1.33 6.55", "H -0.44 -1.51 6.62", "H 0.01 -4.16 6.58", "H 2.67 -4.55 6.51", "H 3.86 -2.14 6.51", "H 1.94 -0.26 6.57"], "nearest_atoms_of_the_slab": ["H 0.00 0.00 0.00", "H 2.70 0.01 0.00", "H -1.36 -2.35 0.00", "H 4.06 -2.35 0.00", "H 1.35 -2.35 -0.01", "H -0.02 -4.70 0.00", "H 2.71 -4.70 0.00", "H 5.40 -4.69 0.01", "H 1.35 -7.02 0.01", "H 5.39 -0.02 0.01", "Ru 4.05 -3.91 -1.03", "Ru 1.35 -3.90 -1.03", "Ru 2.69 -1.57 -1.03", "H -2.70 -4.69 0.01", "Ru 0.00 -1.57 -1.03", "Ru -1.35 -3.91 -1.03"]}}, "as_the_other_functionals_relaxed_it": {"rev-vdW-DF2": {"lattice_longer_by_percent": 0.5, "distance_from_its_C_to_Ru_ang": 3.66}, "vdW-DF2": {"lattice_longer_by_percent": 3.6, "distance_from_its_C_to_Ru_ang": 3.83}}, "orbital_levels_from_the_vacuum_eV": {"about": "An empty level within 1.2 eV of the vacuum is left out.", "r²SCAN+rVV10": {"free_adsorbate": {"highest_filled": -5.53}}}, "runs_below": "They are those on the slab with its adsorbate, and any that ran out of memory. The references' had like inputs, and are left out with their warnings. The first steps were stopped after six on purpose, which the DFT code can call a failure.", "run_times": ["relaxations with a learned potential, and not DFT (101 atoms): 26 s on one shared H100.", "search for poses with the learned potential PET-MAD-S 1.6.0 and D3, 2 runs (101 atoms): 1,047 to 1,394 s each on 16 vCPUs (AMD EPYC).", "r²SCAN+rVV10 first steps from several poses in the DFT code, 4 runs (101 atoms): 716 to 1,539 s each on 8 vCPUs (AMD EPYC, Intel Xeon).", "r²SCAN+rVV10 relaxation, 4 runs (101 atoms): 99 to 239 s each on 8 vCPUs (AMD EPYC, Intel Xeon).", "r²SCAN+rVV10 single point, 4 runs (101 atoms): 332 to 906 s each on 8 vCPUs (AMD EPYC, Intel Xeon).", "rev-vdW-DF2 relaxation (101 atoms): 201 s on 8 vCPUs (AMD EPYC).", "rev-vdW-DF2 single point (101 atoms): 109 s on 8 vCPUs (AMD EPYC).", "vdW-DF2 relaxation (101 atoms): 1,019 s on 8 vCPUs (Intel Xeon).", "vdW-DF2 single point (101 atoms): 111 s on 8 vCPUs (AMD EPYC)."]}